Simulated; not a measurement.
{"formula": "Mg3RuAg2In3", "space_group": "P-62m", "property": "plasma frequency and Fermi velocity", "method": {"name": "r²SCAN", "program": "The DFT code and BoltzTraP2 26.3.1", "known_error": "In our tests on 28 metals, its plasma frequencies missed the measured ones by 13% in the median and were mostly too high, most of all in the magnets Fe and FeSn, at 1.7 and 2.6 times the measured."}, "notes": ["BoltzTraP2 interpolated the bands from 660 irreducible k-points. The sums over the Fermi surface are at 300 K, without spin–orbit coupling. The plasma frequency is Drude's, unscreened. All electrons are taken to have one mean free path λ, which isn't calculated. Correlations that make electrons heavier are left out."], "values": {"plasma_frequency_eV": 4.4, "rms_fermi_velocity_1e5_m_per_s": 5.7, "resistivity_times_mean_free_path_1e-16_ohm_m2": 16.0, "lowest_plasma_frequency_eV": 3.65, "highest_plasma_frequency_eV": 4.73, "resistivity_times_mean_free_path_along_best_axis_1e-16_ohm_m2": 14.0, "resistivity_times_mean_free_path_along_worst_axis_1e-16_ohm_m2": 22.2}, "structure": {"cell": {"a": 7.825, "c": 3.305}, "sites": [["Mg", "3f", 0.3753, 0, 0], ["Ru", "1a", 0, 0, 0], ["Ag", "2d", "1/3", "2/3", 0.5], ["In", "3g", 0.7223, 0, 0.5]], "relaxed_in": "r²SCAN", "starting_structure": "a calculated one from the Alexandria database"}, "ground_state": {"method": "r²SCAN", "program": "dft", "energy_above_hull_meV_per_atom": 53, "magnetic_order": "none"}, "notes_on_the_results": {"notes": ["The plasma frequency is 4.73 eV in the ab plane and 3.65 along c, with a root mean square of 4.40. On their own k-mesh, these sums have 0.44 states per eV and atom at the Fermi level.", "The resistivity times λ is 14.0 × 10⁻¹⁶ Ω m² in the ab plane and 22.2 along c, with a harmonic mean of 16.0."]}, "run_times": {"this_property": ["r²SCAN single point with band energies (9 atoms, 300 k-points, bands at 56 k-points): 20 s on 4 vCPUs (AMD EPYC).", "r²SCAN single point with band energies, 6 runs (9 atoms, 300 k-points): from 10 s (bands at 132 k-points) to 25 s (bands at 660 k-points) on 16 vCPUs (AMD EPYC), summing to 1.7 min.", "BoltzTraP2, band interpolation and Boltzmann transport, 4 runs (9 atoms, 6 bands): from 7 s (132 irreducible k-points) to 11 s (660 irreducible k-points) on 4 vCPUs (AMD EPYC), summing to 34 s.", "Together these used 31 vCPU-minutes."]}}